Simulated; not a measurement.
{"formula": "PaNiRh2", "space_group": "P4/mmm", "property": "optical response and colour of a metal", "method": {"name": "r²SCAN", "program": "dft", "known_error": "In our tests on 21 metals, its reflectance near 633 nm missed the measured one by 4 percentage points in the median, but by 19 to 28 in copper, TiN and AuAl₂, and in an earlier test by 38 in VN."}, "notes": ["The spectrum is that of independent particles, without local fields or spin–orbit coupling. The free electrons' damping isn't calculated, but taken as 0.1 eV. The transitions between bands are smeared by 0.1 eV, and their lifetimes, which would smooth peaks and dips, are left out.", "A reflectance is a flat surface's at normal incidence, and the colour is that of its mirror reflection in daylight. They and ε are means over polarisations. The film is free-standing and has that mean ε, and the sunlight is AM1.5G. The sphere is far smaller than the wavelength, and a value for a range is a mean over photon energy. The dip is the lowest clear local minimum from 390 to 750 nm, and its place is only rough.", "These are the figures of the magnetic order that is given, and can change much with that order. The plasma energy and colour can be far off if the moments are false. Correlation, which makes the electrons of a narrow f band heavier, is left out, so the real plasma energies are probably lower. r²SCAN misplaces the f levels of Pa, so the transitions from or to them are unreliable.", "The lowest plasmon is taken as the first energy at which ε₁ rises through zero with an ε₂ under 2, or under 5 if that zero is sharp. The strongest peak of energy loss can lie far higher. Over 8 eV ε₁ often grazes zero, so the plasmon can be many eV wide, and another zero could have counted. Its energy hasn't been tested against measurement.", "The remaining notes are on the crystal's structure and ground state.", "Few compounds of Pa have been made, so a missing competing phase is likelier than usual.", "DFT can miss strong correlation in the 5f bands of protactinium, so the real states at the Fermi level may be quite different."], "caution": "The crystal's structure or ground state is in some doubt; see the notes after the results.", "structure": {"cell": {"a": 4.013, "c": 3.879}, "sites": [["Pa", "1a", 0, 0, 0], ["Ni", "1c", 0.5, 0.5, 0], ["Rh", "2e", 0, 0.5, 0.5]], "relaxed_in": "r²SCAN", "starting_structure": "a calculated one from the Open Quantum Materials Database"}, "values": {"unscreened_plasma_energy_of_free_electrons_eV": 4.69, "least_unscreened_plasma_energy_over_polarisations_eV": 4.4, "polarisation_of_plasmon_and_onset": "none, as they are those of the mean ε", "lowest_plasmon_eV": 11.95, "interband_onset_eV": null, "reflectance_percent": {"450 nm": 49, "550 nm": 47, "633 nm": 47, "650 nm": 47}, "permittivity_at_633_nm": {"ε1": 15, "ε2": 18}, "dip_in_reflectance": {"wavelength_nm": 740, "reflectance_percent": 46}, "interband_ε2": {"0.5 eV": 9.7, "0.75 eV": 16, "1 eV": 17, "1.25 eV": 16, "1.5 eV": 17, "2 eV": 17, "3 eV": 25, "5 eV": 19}, "colour_CIELAB": {"L*": 74, "a*": 0, "b*": -2, "C*": 2}, "sunlight_absorbed_by_an_opaque_piece_percent": 50, "daylight_through_a_10_nm_film_percent": 22, "width_of_hyperbolic_range_eV": 0.0, "absorption_of_a_small_sphere_in_water_um2_per_um3": {"400 to 700 nm": 6.6, "700 to 1350 nm": 4.8}, "mean_interband_ε2_from_800_to_2500_nm": 16}, "ground_state": {"method": "r²SCAN", "program": "dft", "energy_above_hull_meV_per_atom": 0, "magnetic_order": "ferromagnetic"}, "notes_on_the_results": {"notes": ["The free electrons' plasma energy is 4.69 eV (4.8 across c and 4.4 along c). The mean ε₁ first rises through zero at 0.84 eV, but with an ε₂ of 22 that is too damped to count as a plasmon. The lowest zero that is sharp, or has little loss, is the plasmon at 11.95 eV.", "Up to 8 eV, the mean ε₂ of the transitions between bands has a local peak of 33 at 3.6 eV. It is already over 1 at 0.3 eV, the lowest energy that is looked at, so no onset is given. A clear window, in which it stays under 1 just above the plasmon, is looked for only where the plasmon lies under 5 eV.", "The absorption of a small sphere of it in water has no strong, clear peak between 0.5 and 5 eV, but rises to 26 μm² per μm³ by 5 eV. The sphere's plasmon needs ε₁ near −3.5 and a small ε₂.", "From 0.73 eV to 0.91 eV, ε₁ is negative for one polarisation and positive for another. But to count as hyperbolic it has to be larger in size than ε₂ in both, and no such range is 0.05 eV wide. Within that stretch it comes nearest at 0.78 eV, where ε is −7.5 + 23i across c and 5.9 + 17i along c.", "The remaining notes are on the crystal's structure and ground state.", "DFT often gives a metal weak moments that the real one lacks, so this one's may not be real."]}, "run_times": {"this_property": ["r²SCAN single point with independent-particle optics (4 atoms, 3,380 k-points, 47 empty bands, k·p interpolation between the k-points, spin-polarised): 20 min on 4 vCPUs (Intel Xeon)."]}}